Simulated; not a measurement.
{"step": "SiBr3Cl* → SiBr3* + Cl*", "face": "C54-TiSi₂(131)", "about": "Part of a network of reactions for the thermal atomic layer deposition of TiSi2 on itself. The slab was cut from the crystal at rev-vdW-DF2's lattice (a = 4.805, b = 8.267, c = 8.541 Å), and is 7.5 Å thick, with its lowest 50% of atoms held and Si and Ti outermost. In rev-vdW-DF2 its surface energy is 10% above that of the lowest face that was tried, (111), at chemical potentials midway between those of the film's equilibria with its two neighbouring solids. In rev-vdW-DF2's tests of this slab with Cl, CO and an adatom, a finer k-mesh than the energies' moved an energy of adsorption by up to 0.01 eV (0.8%), a wider cell (where the site was the same) by 0.008 eV (0.5%), and more held layers by 0.01 eV (0.7%), where the percentages are of those energies' mean size. By rev-vdW-DF2's static energies this ending would take up more Si even at the film's Si-poor limit, so a lone fragment here binds to a face that would probably be partly covered. The film is taken to be this form of the crystal, though it may grow in another, or be amorphous.", "method": "Plane-wave PAW DFT in our DFT code. rev-vdW-DF2 made the structures and vibrations, from starts that learned potentials proposed, and r²SCAN+rVV10, optB88-vdW and RPBE are single points on those structures. optB88-vdW is close kin to rev-vdW-DF2, so their agreement shows little, and RPBE has no dispersion, so it binds large fragments too weakly. A star marks what is adsorbed. Each fragment is alone in its cell on a clean face, where a film that grows is crowded and rough. Energies are electronic, with no zero-point energy unless they say so. The slab is Ti24Si48, with its lowest 36 atoms held, in a cell of 1.11 nm² by 27.5 Å, with a dipole correction. Its k-mesh is 2×2 shifted for structures and 3×3 shifted for energies, which are extrapolated from a Gaussian smearing of 0.2 eV. Each energy had a search for lower electronic states. rev-vdW-DF2's also tested for a magnet, and the other methods have spin only where it found one. Wavenumbers are with the slab held still, so by the reduced mass the stretch of a bond to one of its atoms is too low, by up to about half where that atom is much the lighter. Reactants and products are each at their lowest found, and apart, from runs that aren't among those timed here. For a metal complex that any cycle doses, a whole silane, H2, O2, O3 and N2O, that is only among the forms in which it lands from the gas. Free molecules and solids were relaxed in rev-vdW-DF2 too, in cells and meshes of their own, and each method has one cutoff for them and the slab. Atoms count as bonded within 1.22 times the sum of their covalent radii plus 0.1 Å, and hollows of different stacking aren't told apart.", "search": "The learned potential PET-MAD began 18 scans and 40 guesses with the bonds half made, and refined the lowest, which it also tried at 24 other places. Another learned potential climbed from 32 copies of the lowest tops. DFT tried 3 of the lowest paths, and a lower one may exist. Moves between sites and conformers are taken to be faster than the step. One calculator jumped between all these structures, which is the likely cause of any warning on its trajectory's energy.", "known_errors": ["Against 15 barriers of small molecules on Ru, Rh, Ir and NiAl, derived from measurements (three are those of functionals that match molecular beams, one of them RPBE), the mean absolute error was 0.41 eV (46% of the mean size) in rev-vdW-DF2, 0.50 (55%) in r²SCAN+rVV10, 0.35 (39%) in optB88-vdW and 0.16 (18%) in RPBE. On average rev-vdW-DF2 put the 7 from the gas 0.56 eV (77%) too low, the 5 splittings on the surface 0.29 eV (31%) too low and the 3 recombinations 0.28 eV (22%) too high. In rev-vdW-DF2, 29 differences between them of over 0.2 eV (0.87 on average) were 58% off, and 86% had the right sign. So rev-vdW-DF2 missed our pass mark (0.2 eV and 25%, with differences under 50% off and 85% right in sign). RPBE met it. Trends between faces are barely tested. No measured case had a halogen, a precursor or a large ligand, or was on Mo or a silicide.", "A random 162 steps were searched again on PET-MAD alone, about three times as hard and from another seed. In rev-vdW-DF2 its top was over 0.1 eV lower (about 14% of a typical barrier) in 24, and that much higher in 11. Only 10 of the lower ones were converged saddles that lead to the products, and those were at most 0.5 eV lower.", "As a test of the program alone, VASP made r²SCAN+rVV10 single points on the same structures for 1099 steps of smaller fragments without spin. Its barriers differed from our DFT code's by a mean 0.004 eV (0.6% of their mean size), and by at most 0.03."], "outcome": "On the lowest proposed path DFT couldn't converge this step's saddle, so the barrier is only an estimate, which may be too high or too low. The top is no stationary point: DFT relaxed it with its reacting coordinates held where PET-MAD's path was highest, and with springs on any other bond within the adsorbate that was about to part. ", "in_rev-vdW-DF2": {"apart": {"SiBr3*": "Br to 1 Ti (×2); Si to 1 Si and 2 Ti", "Cl*": "Cl to 1 Ti"}, "at_the_top": {"bonds_to_the_slab_Å": {"Cl1–Ti(s)": [2.48], "Br3–Ti(s)": [2.46]}, "own_bonds_Å": {"Cl1–Si2": 2.19, "Si2–Br3": 2.77, "Si2–Br4": 2.29, "Si2–Br5": 2.28}, "bader_charge_e": -0.77, "bader_charges_e": {"Cl1": -0.72, "Si2": 1.64, "Br3": -0.5, "Br4": -0.6, "Br5": -0.58}, "work_function_eV": {"clean": 4.38, "with_it": 5.2}, "d_band_centre_of_the_bonded_atoms_when_clean_eV": 0.95, "largest_move_of_a_slab_atom_Å": 0.13, "wavenumbers_cm-1": "35i 22i 11 27 32 39 46 56 95 132 143 185 311 373 387", "structure_Å": "Cl1 0.00 0.00 2.44; Si2 1.76 0.51 3.64; Br3 3.21 2.58 2.50; Br4 3.02 -1.39 3.52; Br5 0.86 0.61 5.74; Ti(s) -0.11 -0.65 0.05; Ti(s) 3.49 2.56 0.05"}}, "notes": ["SiBr3Cl* has no energy, as it relaxed to SiBr2Cl* + Br*."], "doubts": ["Some of these results are doubtful; see the notes after them."], "notes_on_the_results": {"doubts": ["On PET-MAD the molecule broke as it landed in 33 of 112 tries, so it probably also has a faster way to split than this one."]}, "run_times": ["a search for a fragment's poses with the learned potential PET-MAD (77 atoms): 749 s on 16 vCPUs (AMD EPYC).", "a search for a step's saddles with the learned potential PET-MAD (77 atoms): 1,346 s on 16 vCPUs (AMD EPYC).", "rev-vdW-DF2 search for a saddle and its ends in our DFT code, with the learned potential PET-MAD choosing the steps, 2 runs (77 atoms): 698 to 1,914 s each on 16 vCPUs (AMD EPYC, Intel Xeon).", "rev-vdW-DF2 relaxation of a slab in our DFT code (72 atoms): 31 s on 16 vCPUs (AMD EPYC).", "rev-vdW-DF2 single point on a slab in our DFT code, with a search for lower electronic states, 3 runs (72 to 77 atoms): 82 to 1,055 s each on 16 vCPUs (Intel Xeon).", "r²SCAN+rVV10 single point on a slab in our DFT code, with a search for lower electronic states, 2 runs (72 to 77 atoms): 87 to 293 s each on 16 vCPUs (AMD EPYC, Intel Xeon).", "optB88-vdW single point on a slab in our DFT code, with a search for lower electronic states, 2 runs (72 to 77 atoms): 39 to 152 s each on 16 vCPUs (AMD EPYC, Intel Xeon).", "RPBE single point on a slab in our DFT code, with a search for lower electronic states, 2 runs (72 to 77 atoms): 40 to 61 s each on 16 vCPUs (AMD EPYC, Intel Xeon).", "searches for saddles and their ends with a learned potential, and not DFT (77 atoms): 27 s on one shared H100.", "rev-vdW-DF2 force constants of an adsorbate by finite differences in our DFT code (77 atoms): 422 s on 16 vCPUs (AMD EPYC)."]}